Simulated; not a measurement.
{"material": "amorphous Zn₁O₀.₈₆N₀.₁ on Si", "family": "amorphous insulators on silicon, germanium and other cubic channels", "design": {"channel": "Si", "host": "Zn", "guest": null, "share": 0.5, "nitrogen": 0.1}, "what": "one periodic stack of amorphous Zn₁O₀.₈₆N₀.₁ and Si(001), with two interfaces", "formula": "Zn82N10O83Si88", "method": "A stack is periodic, with two abrupt interfaces on Si(001), and has no native oxide, interlayer, hydrogen or fixed charge. The insulator has just enough extra anions to take the electrons of the faces' cut bonds. The insulator was melted and quenched between the faces by the learned potential PET-MAD, with every mass set to 25 u, under restraints that keep the channel whole, its back bonds free of anions, the anions apart and the film unpolarised. Then r²SCAN relaxed it for up to about eight steps at one k-point, with the channel's inner planes held, and lined up the two sides by the potentials at their atoms. The insulator's edges are medians over 6 cells of the glass alone, which PET-MAD quenched and r²SCAN relaxed. They are from PBE0 with 1/ε∞ of exact exchange, in one snapshot of PET-MAD's zero-point and 300 K vibrations. The channel's edges are HSE06's at r²SCAN's lattice, with the valence edge raised as spin–orbit coupling raises r²SCAN's. The code is our DFT code, but for the channel's lattice and spin–orbit shift and the glass's ε∞, which are VASP's.", "check_against_measurements": {"summary": "This method failed its check, against internal photoemission from one group on 12 channels and photoemission from seven groups on silicon. Between channels, a change in the insulator's conduction edge over the channel's valence edge was 0.68 eV off (root mean square), where 0.5 was allowed and predicting no change gives 0.70. A change of insulator was 0.69 eV off for electrons, against 0.64, and 0.87 for holes, against 0.92. Without silica, both were about twice as far off as predicting no change. Against internal photoemission, the conduction edges of insulators other than silica lay 0.5 eV too low on silicon, on average, and 0.5 eV too high on germanium. Barriers for holes were 0.7 eV too high on average, and Al₂O₃'s and HfO₂'s on silicon 0.9 to 2.3 eV too high. Nine of the alloy channels weren't compared, SiGe among them. The channel's gap, which the barrier for electrons subtracts, is unchecked, as are the density, the permittivity and the bonds.", "properties": {}}, "caveats": ["The potential feels no long-range field, and it sets where the ions near the interface end up, and so the interface's dipole. Melting eight pairs again in r²SCAN moved their mean barriers by up to 0.7 eV, and the standard errors leave that out.", "A stack has a gap if r²SCAN gives it over 0.3 eV at its one k-point. The others are averaged in, and the mean is unsound if they are the majority.", "By our own rule, a cell is partly crystallised if its cations' strongest Bragg peak is over half a perfect crystal's. Glassy ones have 0.15 to 0.4 of it, and some lie between.", "The hybrid's gaps of these glasses can miss those of real films by about 2 eV either way. Silica's is 9.9 eV against a measured 8.9 (Afanas'ev and Stesmans, 2000)."], "this_stack": {"electron_barrier_ev": null, "hole_barrier_ev": null, "r2scan_gap_at_one_k_point_ev": 0.012}, "mean_of_all_stacks": {"electron_barrier_ev": null, "hole_barrier_ev": null, "percent_with_a_gap": 10.0}, "partly_crystallised": false, "strongest_bragg_peak_of_the_cations": 0.317, "mean_atom_of_the_channel_faces": {"bonds_to_insulator_anions": 2.062, "bonds_to_insulator_cations": 0.062, "bonds_along_the_face": 0.0, "share_with_under_four_bonds": 0.0}, "largest_force_left_ev_angstrom": 0.145, "quench_ps": 15.3, "structure_from_learned_potential": {"lattice_angstrom": [[10.88, 0.0, 0.0], [0.0, 10.88, 0.0], [0.0, 0.0, 34.659]], "sites_fractional": [["Si", 0.9757, 0.9724, 0.391], ["Si", 0.2824, 0.2632, 0.3871], ["Si", 0.0029, 0.4632, 0.3934], ["Si", 0.2576, 0.7712, 0.3958], ["Si", 0.4718, 0.9688, 0.3947], ["Si", 0.7895, 0.2594, 0.3997], ["Si", 0.4626, 0.4922, 0.3946], ["Si", 0.7779, 0.7596, 0.3953], ["Si", 0.131, 0.3635, 0.3499], ["Si", 0.3902, 0.1189, 0.3515], ["Si", 0.1203, 0.8686, 0.3525], ["Si", 0.3651, 0.6308, 0.3536], ["Si", 0.6284, 0.376, 0.3618], ["Si", 0.8721, 0.1206, 0.3537], ["Si", 0.6235, 0.8634, 0.3568], ["Si", 0.889, 0.6192, 0.3566], ["Si", 0.9972, 0.2436, 0.3132], ["Si", 0.2489, 0.0001, 0.3147], ["Si", 0.9986, 0.7454, 0.3135], ["Si", 0.2479, 0.5017, 0.3134], ["Si", 0.5099, 0.2557, 0.3156], ["Si", 0.7424, 0.9963, 0.3156], ["Si", 0.4992, 0.7475, 0.3146], ["Si", 0.7509, 0.4989, 0.3179], ["Si", 0.125, 0.125, 0.2747], ["Si", 0.375, 0.375, 0.2747], ["Si", 0.125, 0.625, 0.2747], ["Si", 0.375, 0.875, 0.2747], ["Si", 0.625, 0.125, 0.2747], ["Si", 0.875, 0.375, 0.2747], ["Si", 0.625, 0.625, 0.2747], ["Si", 0.875, 0.875, 0.2747], ["Si", 0.0, 0.0, 0.2354], ["Si", 0.25, 0.25, 0.2354], ["Si", 0.0, 0.5, 0.2354], ["Si", 0.25, 0.75, 0.2354], ["Si", 0.5, 0.0, 0.2354], ["Si", 0.75, 0.25, 0.2354], ["Si", 0.5, 0.5, 0.2354], ["Si", 0.75, 0.75, 0.2354], ["Si", 0.125, 0.375, 0.1962], ["Si", 0.375, 0.125, 0.1962], ["Si", 0.125, 0.875, 0.1962], ["Si", 0.375, 0.625, 0.1962], ["Si", 0.625, 0.375, 0.1962], ["Si", 0.875, 0.125, 0.1962], ["Si", 0.625, 0.875, 0.1962], ["Si", 0.875, 0.625, 0.1962], ["Si", 0.0, 0.25, 0.157], ["Si", 0.25, 0.0, 0.157], ["Si", 0.0, 0.75, 0.157], ["Si", 0.25, 0.5, 0.157], ["Si", 0.5, 0.25, 0.157], ["Si", 0.75, 0.0, 0.157], ["Si", 0.5, 0.75, 0.157], ["Si", 0.75, 0.5, 0.157], ["Si", 0.125, 0.125, 0.1177], ["Si", 0.375, 0.375, 0.1177], ["Si", 0.125, 0.625, 0.1177], ["Si", 0.375, 0.875, 0.1177], ["Si", 0.625, 0.125, 0.1177], ["Si", 0.875, 0.375, 0.1177], ["Si", 0.625, 0.625, 0.1177], ["Si", 0.875, 0.875, 0.1177], ["Si", 0.9988, 0.0035, 0.0774], ["Si", 0.2527, 0.2444, 0.079], ["Si", 0.0031, 0.5015, 0.0773], ["Si", 0.2491, 0.7484, 0.0785], ["Si", 0.5016, 0.0028, 0.0779], ["Si", 0.7477, 0.2497, 0.0765], ["Si", 0.5028, 0.501, 0.0784], ["Si", 0.7505, 0.7485, 0.0769], ["Si", 0.1323, 0.37, 0.0401], ["Si", 0.3806, 0.13, 0.0376], ["Si", 0.1257, 0.8753, 0.0399], ["Si", 0.3807, 0.6296, 0.0394], ["Si", 0.6179, 0.3734, 0.0381], ["Si", 0.8766, 0.1267, 0.0353], ["Si", 0.6246, 0.8772, 0.038], ["Si", 0.8813, 0.6286, 0.0363], ["Si", 0.9866, 0.2777, 0.9982], ["Si", 0.2666, 0.982, 0.0013], ["Si", 0.9853, 0.7796, 0.9967], ["Si", 0.274, 0.4832, 0.0035], ["Si", 0.4623, 0.2701, 0.9874], ["Si", 0.7674, 0.979, 0.9978], ["Si", 0.4796, 0.7755, 0.9982], ["Si", 0.7695, 0.4809, 0.0014], ["O", 0.1568, 0.3152, 0.5754], ["Zn", 0.5709, 0.9501, 0.8622], ["Zn", 0.4598, 0.7073, 0.8202], ["Zn", 0.9498, 0.6916, 0.8988], ["O", 0.3335, 0.4058, 0.4934], ["O", 0.559, 0.5546, 0.8017], ["O", 0.727, 0.0309, 0.8663], ["Zn", 0.9868, 0.3797, 0.5207], ["O", 0.5562, 0.2776, 0.8298], ["O", 0.1616, 0.9879, 0.7333], ["Zn", 0.0949, 0.9618, 0.642], ["Zn", 0.1759, 0.1588, 0.5994], ["N", 0.6478, 0.7137, 0.717], ["Zn", 0.8188, 0.0487, 0.7036], ["N", 0.6313, 0.4113, 0.6461], ["O", 0.3669, 0.5338, 0.7459], ["O", 0.0065, 0.0773, 0.6124], ["O", 0.7211, 0.5265, 0.9593], ["Zn", 0.2278, 0.1867, 0.9339], ["O", 0.9138, 0.347, 0.6177], ["Zn", 0.6116, 0.8087, 0.5079], ["Zn", 0.5625, 0.1316, 0.7229], ["Zn", 0.7519, 0.8186, 0.7513], ["Zn", 0.4296, 0.0277, 0.4871], ["O", 0.5275, 0.1064, 0.6238], ["O", 0.6263, 0.4191, 0.4821], ["Zn", 0.0569, 0.4365, 0.5985], ["O", 0.2974, 0.695, 0.5175], ["Zn", 0.0651, 0.8325, 0.7162], ["O", 0.7819, 0.4408, 0.8295], ["Zn", 0.4301, 0.7878, 0.9113], ["N", 0.7917, 0.1924, 0.4454], ["Zn", 0.8218, 0.2541, 0.574], ["Zn", 0.4848, 0.3179, 0.4888], ["O", 0.5281, 0.015, 0.4362], ["Zn", 0.5072, 0.6455, 0.7408], ["Zn", 0.9343, 0.1966, 0.9113], ["Zn", 0.3313, 0.9453, 0.733], ["Zn", 0.1899, 0.2891, 0.8575], ["Zn", 0.4124, 0.1738, 0.8077], ["O", 0.0395, 0.0287, 0.4298], ["Zn", 0.7853, 0.4758, 0.6253], ["Zn", 0.9142, 0.3309, 0.7276], ["O", 0.531, 0.7291, 0.9565], ["Zn", 0.6193, 0.2393, 0.6431], ["Zn", 0.6991, 0.205, 0.8568], ["Zn", 0.5095, 0.9368, 0.7843], ["O", 0.2325, 0.2061, 0.4276], ["O", 0.9746, 0.031, 0.5159], ["Zn", 0.2947, 0.6473, 0.5727], ["O", 0.2461, 0.0451, 0.5633], ["Zn", 0.5864, 0.8503, 0.6855], ["O", 0.6553, 0.9903, 0.7163], ["O", 0.0208, 0.4004, 0.7754], ["O", 0.0473, 0.7444, 0.8561], ["O", 0.8862, 0.3745, 0.4046], ["Zn", 0.1048, 0.9337, 0.9249], ["O", 0.562, 0.4866, 0.8997], ["Zn", 0.0304, 0.6786, 0.5468], ["Zn", 0.5447, 0.735, 0.6009], ["Zn", 0.9132, 0.3121, 0.811], ["O", 0.8698, 0.625, 0.6458], ["Zn", 0.3862, 0.4712, 0.8014], ["O", 0.0771, 0.2482, 0.4938], ["O", 0.2254, 0.0985, 0.6516], ["O", 0.2483, 0.2901, 0.721], ["O", 0.7633, 0.0853, 0.5735], ["Zn", 0.1777, 0.3349, 0.7675], ["O", 0.6758, 0.8933, 0.7991], ["O", 0.3893, 0.1786, 0.9565], ["O", 0.9014, 0.9027, 0.7305], ["Zn", 0.7391, 0.5424, 0.7822], ["Zn", 0.1475, 0.0874, 0.5191], ["Zn", 0.9029, 0.88, 0.4934], ["Zn", 0.8006, 0.9376, 0.91], ["N", 0.8143, 0.3781, 0.5352], ["O", 0.4053, 0.7896, 0.7675], ["O", 0.7377, 0.6972, 0.435], ["O", 0.8703, 0.8755, 0.4075], ["Zn", 0.2059, 0.6934, 0.9414], ["Zn", 0.2217, 0.0249, 0.43], ["Zn", 0.9902, 0.7892, 0.8063], ["O", 0.4755, 0.966, 0.9101], ["O", 0.3934, 0.4928, 0.5758], ["Zn", 0.3267, 0.9976, 0.8778], ["O", 0.5524, 0.7644, 0.8629], ["O", 0.9778, 0.5209, 0.9072], ["O", 0.409, 0.9029, 0.6832], ["O", 0.5825, 0.642, 0.5077], ["Zn", 0.956, 0.1408, 0.4677], ["Zn", 0.0025, 0.0429, 0.7549], ["O", 0.0796, 0.5256, 0.5181], ["N", 0.1263, 0.8077, 0.6644], ["O", 0.1863, 0.0322, 0.9648], ["O", 0.9267, 0.8038, 0.5762], ["Zn", 0.642, 0.5743, 0.4561], ["Zn", 0.2966, 0.8028, 0.6496], ["O", 0.203, 0.7178, 0.4364], ["Zn", 0.4029, 0.3635, 0.7259], ["Zn", 0.6538, 0.6494, 0.9227], ["Zn", 0.1559, 0.1514, 0.7019], ["Zn", 0.9685, 0.5676, 0.7567], ["Zn", 0.215, 0.7027, 0.863], ["O", 0.9775, 0.9822, 0.8086], ["O", 0.3643, 0.8712, 0.9869], ["Zn", 0.104, 0.4337, 0.9318], ["O", 0.7129, 0.0137, 0.9551], ["O", 0.0814, 0.7056, 0.7599], ["O", 0.0452, 0.7639, 0.9522], ["Zn", 0.8785, 0.4294, 0.8756], ["Zn", 0.7591, 0.305, 0.4872], ["O", 0.8762, 0.3777, 0.9909], ["N", 0.9681, 0.1738, 0.7106], ["Zn", 0.1881, 0.347, 0.4623], ["O", 0.1979, 0.1163, 0.8794], ["Zn", 0.7246, 0.7553, 0.8395], ["Zn", 0.0436, 0.0648, 0.8536], ["O", 0.7822, 0.7569, 0.8964], ["O", 0.4743, 0.5665, 0.4352], ["O", 0.8737, 0.8765, 0.9868], ["Zn", 0.6702, 0.415, 0.7015], ["Zn", 0.4038, 0.5887, 0.4895], ["O", 0.0829, 0.4763, 0.4333], ["Zn", 0.7803, 0.6275, 0.6939], ["O", 0.3704, 0.3753, 0.4033], ["O", 0.5953, 0.2529, 0.964], ["O", 0.6638, 0.8404, 0.63], ["Zn", 0.2753, 0.3995, 0.5462], ["N", 0.3777, 0.7776, 0.6018], ["Zn", 0.6827, 0.0596, 0.458], ["Zn", 0.7987, 0.016, 0.8121], ["Zn", 0.6442, 0.28, 0.7798], ["Zn", 0.6679, 0.3758, 0.9317], ["O", 0.3847, 0.4033, 0.9802], ["O", 0.0448, 0.2606, 0.9534], ["O", 0.3256, 0.6336, 0.9061], ["O", 0.0334, 0.7666, 0.4958], ["O", 0.2935, 0.3162, 0.811], ["Zn", 0.2139, 0.8169, 0.4873], ["O", 0.7849, 0.2883, 0.8991], ["O", 0.8306, 0.6981, 0.7961], ["O", 0.9625, 0.0193, 0.9047], ["Zn", 0.6343, 0.0547, 0.5378], ["N", 0.5681, 0.3054, 0.731], ["Zn", 0.5194, 0.4739, 0.6097], ["O", 0.2576, 0.9898, 0.4842], ["Zn", 0.3921, 0.0487, 0.6499], ["O", 0.432, 0.0766, 0.7577], ["O", 0.2462, 0.3591, 0.9062], ["N", 0.3363, 0.9019, 0.4065], ["O", 0.1127, 0.6021, 0.5942], ["O", 0.4301, 0.0134, 0.8322], ["Zn", 0.3864, 0.468, 0.9121], ["O", 0.5488, 0.16, 0.5001], ["O", 0.5028, 0.9308, 0.5317], ["Zn", 0.2555, 0.673, 0.7675], ["Zn", 0.9243, 0.9859, 0.5689], ["Zn", 0.6032, 0.4493, 0.847], ["O", 0.2424, 0.8509, 0.8995], ["O", 0.7641, 0.1342, 0.6553], ["Zn", 0.5478, 0.0854, 0.9421], ["Zn", 0.361, 0.9164, 0.5675], ["O", 0.0077, 0.2601, 0.8567], ["O", 0.6692, 0.6061, 0.5874], ["N", 0.8195, 0.4842, 0.731], ["Zn", 0.794, 0.7394, 0.6059], ["O", 0.3004, 0.6215, 0.8211], ["Zn", 0.9328, 0.1953, 0.6509], ["Zn", 0.0348, 0.6939, 0.635], ["O", 0.785, 0.1924, 0.8002], ["Zn", 0.685, 0.0127, 0.6212], ["Zn", 0.6873, 0.5161, 0.5358], ["O", 0.1834, 0.5418, 0.9707], ["Zn", 0.0882, 0.6134, 0.4686], ["O", 0.733, 0.9307, 0.4952]]}, "structure_after_r2scan": {"lattice_angstrom": [[10.88, 0.0, 0.0], [0.0, 10.88, 0.0], [0.0, 0.0, 34.659]], "sites_fractional": [["Si", 0.9742, 0.9736, 0.3909], ["Si", 0.2817, 0.2631, 0.3868], ["Si", 0.0032, 0.4648, 0.393], ["Si", 0.2541, 0.7716, 0.3953], ["Si", 0.4711, 0.9683, 0.3945], ["Si", 0.7885, 0.2634, 0.3994], ["Si", 0.4622, 0.4916, 0.394], ["Si", 0.7777, 0.7592, 0.3952], ["Si", 0.1306, 0.3636, 0.3498], ["Si", 0.3903, 0.1189, 0.3514], ["Si", 0.1191, 0.8704, 0.3522], ["Si", 0.3638, 0.6309, 0.3535], ["Si", 0.6283, 0.377, 0.3617], ["Si", 0.8708, 0.1224, 0.3537], ["Si", 0.6229, 0.8626, 0.357], ["Si", 0.8896, 0.6198, 0.3565], ["Si", 0.9969, 0.2437, 0.3132], ["Si", 0.2491, 0.0003, 0.3146], ["Si", 0.9985, 0.7461, 0.3133], ["Si", 0.2479, 0.5013, 0.3133], ["Si", 0.5094, 0.2559, 0.3155], ["Si", 0.7423, 0.9957, 0.3157], ["Si", 0.4984, 0.7472, 0.3147], ["Si", 0.7515, 0.4992, 0.3177], ["Si", 0.125, 0.125, 0.2747], ["Si", 0.375, 0.375, 0.2747], ["Si", 0.125, 0.625, 0.2747], ["Si", 0.375, 0.875, 0.2747], ["Si", 0.625, 0.125, 0.2747], ["Si", 0.875, 0.375, 0.2747], ["Si", 0.625, 0.625, 0.2747], ["Si", 0.875, 0.875, 0.2747], ["Si", 0.0, 0.0, 0.2354], ["Si", 0.25, 0.25, 0.2354], ["Si", 0.0, 0.5, 0.2354], ["Si", 0.25, 0.75, 0.2354], ["Si", 0.5, 0.0, 0.2354], ["Si", 0.75, 0.25, 0.2354], ["Si", 0.5, 0.5, 0.2354], ["Si", 0.75, 0.75, 0.2354], ["Si", 0.125, 0.375, 0.1962], ["Si", 0.375, 0.125, 0.1962], ["Si", 0.125, 0.875, 0.1962], ["Si", 0.375, 0.625, 0.1962], ["Si", 0.625, 0.375, 0.1962], ["Si", 0.875, 0.125, 0.1962], ["Si", 0.625, 0.875, 0.1962], ["Si", 0.875, 0.625, 0.1962], ["Si", 0.0, 0.25, 0.157], ["Si", 0.25, 0.0, 0.157], ["Si", 0.0, 0.75, 0.157], ["Si", 0.25, 0.5, 0.157], ["Si", 0.5, 0.25, 0.157], ["Si", 0.75, 0.0, 0.157], ["Si", 0.5, 0.75, 0.157], ["Si", 0.75, 0.5, 0.157], ["Si", 0.125, 0.125, 0.1177], ["Si", 0.375, 0.375, 0.1177], ["Si", 0.125, 0.625, 0.1177], ["Si", 0.375, 0.875, 0.1177], ["Si", 0.625, 0.125, 0.1177], ["Si", 0.875, 0.375, 0.1177], ["Si", 0.625, 0.625, 0.1177], ["Si", 0.875, 0.875, 0.1177], ["Si", 0.9972, 0.0042, 0.0776], ["Si", 0.2518, 0.245, 0.0789], ["Si", 0.0023, 0.5021, 0.0775], ["Si", 0.248, 0.7494, 0.0788], ["Si", 0.5, 0.0038, 0.078], ["Si", 0.7464, 0.2511, 0.0766], ["Si", 0.5025, 0.501, 0.0786], ["Si", 0.7495, 0.7493, 0.0772], ["Si", 0.1311, 0.3715, 0.0401], ["Si", 0.3779, 0.1291, 0.0375], ["Si", 0.123, 0.8756, 0.0403], ["Si", 0.3797, 0.6304, 0.0399], ["Si", 0.6155, 0.3733, 0.0376], ["Si", 0.8746, 0.1277, 0.0352], ["Si", 0.6218, 0.8772, 0.0383], ["Si", 0.8802, 0.6295, 0.0366], ["Si", 0.9844, 0.2795, 0.9986], ["Si", 0.2624, 0.9823, 0.002], ["Si", 0.9817, 0.7814, 0.9977], ["Si", 0.2725, 0.4865, 0.0039], ["Si", 0.4613, 0.2709, 0.9889], ["Si", 0.7637, 0.9796, 0.9984], ["Si", 0.4755, 0.7765, 0.9986], ["Si", 0.7684, 0.4819, 0.0025], ["O", 0.1282, 0.3288, 0.5734], ["Zn", 0.5616, 0.9571, 0.8626], ["Zn", 0.4485, 0.7121, 0.8198], ["Zn", 0.944, 0.6972, 0.9], ["O", 0.3298, 0.4088, 0.4927], ["O", 0.5474, 0.557, 0.8033], ["O", 0.7189, 0.0351, 0.8666], ["Zn", 0.9924, 0.3719, 0.5252], ["O", 0.5468, 0.2804, 0.8307], ["O", 0.1501, 0.9979, 0.7332], ["Zn", 0.0868, 0.9802, 0.6433], ["Zn", 0.1624, 0.1765, 0.5989], ["N", 0.6353, 0.7219, 0.716], ["Zn", 0.8074, 0.0586, 0.7039], ["N", 0.6117, 0.4272, 0.6469], ["O", 0.3563, 0.5421, 0.7459], ["O", 0.9954, 0.0926, 0.6128], ["O", 0.7195, 0.527, 0.9603], ["Zn", 0.2232, 0.1908, 0.9351], ["O", 0.8941, 0.3619, 0.6199], ["Zn", 0.6049, 0.8136, 0.5076], ["Zn", 0.5496, 0.1369, 0.723], ["Zn", 0.7377, 0.8289, 0.7503], ["Zn", 0.4271, 0.0287, 0.487], ["O", 0.5143, 0.121, 0.6262], ["O", 0.6244, 0.4225, 0.4831], ["Zn", 0.036, 0.4508, 0.6011], ["O", 0.2901, 0.6937, 0.5159], ["Zn", 0.0534, 0.8401, 0.7156], ["O", 0.7728, 0.4471, 0.8308], ["Zn", 0.4294, 0.7867, 0.9106], ["N", 0.7907, 0.197, 0.4452], ["Zn", 0.8127, 0.2635, 0.5757], ["Zn", 0.481, 0.3217, 0.4898], ["O", 0.5256, 0.0107, 0.4367], ["Zn", 0.493, 0.6563, 0.7392], ["Zn", 0.928, 0.2012, 0.9116], ["Zn", 0.319, 0.9519, 0.7339], ["Zn", 0.1829, 0.2928, 0.8587], ["Zn", 0.4009, 0.1789, 0.8094], ["O", 0.0383, 0.0271, 0.4302], ["Zn", 0.7634, 0.4945, 0.6243], ["Zn", 0.9003, 0.3416, 0.7283], ["O", 0.5266, 0.7304, 0.9567], ["Zn", 0.6079, 0.2527, 0.6469], ["Zn", 0.6907, 0.2098, 0.8576], ["Zn", 0.4981, 0.9434, 0.7857], ["O", 0.232, 0.2058, 0.4273], ["O", 0.9704, 0.0319, 0.5163], ["Zn", 0.2903, 0.6597, 0.5719], ["O", 0.2408, 0.0607, 0.5645], ["Zn", 0.5742, 0.8595, 0.6842], ["O", 0.6447, 0.9969, 0.7159], ["O", 0.0055, 0.4102, 0.776], ["O", 0.0386, 0.7499, 0.8564], ["O", 0.8857, 0.3777, 0.4042], ["Zn", 0.0943, 0.9376, 0.9268], ["O", 0.557, 0.4895, 0.9012], ["Zn", 0.031, 0.6809, 0.5461], ["Zn", 0.5369, 0.739, 0.5994], ["Zn", 0.9026, 0.3179, 0.8119], ["O", 0.8588, 0.6378, 0.6458], ["Zn", 0.3757, 0.4776, 0.8015], ["O", 0.0759, 0.2461, 0.4932], ["O", 0.2126, 0.1185, 0.6518], ["O", 0.232, 0.3034, 0.7218], ["O", 0.7554, 0.0939, 0.5738], ["Zn", 0.1639, 0.3469, 0.7691], ["O", 0.6663, 0.8994, 0.7989], ["O", 0.3866, 0.1824, 0.9563], ["O", 0.8894, 0.9113, 0.73], ["Zn", 0.7238, 0.5473, 0.7833], ["Zn", 0.1445, 0.0902, 0.5188], ["Zn", 0.8979, 0.8821, 0.4941], ["Zn", 0.7928, 0.9409, 0.9103], ["N", 0.8151, 0.3846, 0.5355], ["O", 0.3939, 0.797, 0.7675], ["O", 0.7405, 0.6971, 0.4354], ["O", 0.8693, 0.876, 0.4068], ["Zn", 0.209, 0.7048, 0.9431], ["Zn", 0.221, 0.025, 0.4293], ["Zn", 0.9818, 0.7975, 0.8069], ["O", 0.4689, 0.9663, 0.9109], ["O", 0.3719, 0.4979, 0.5767], ["Zn", 0.3177, 0.9982, 0.8802], ["O", 0.5439, 0.7711, 0.8614], ["O", 0.9754, 0.5256, 0.907], ["O", 0.3967, 0.9139, 0.6835], ["O", 0.5764, 0.6469, 0.5068], ["Zn", 0.9532, 0.1414, 0.4672], ["Zn", 0.9908, 0.0497, 0.7554], ["O", 0.0914, 0.5187, 0.5183], ["N", 0.1146, 0.8221, 0.6635], ["O", 0.1823, 0.0343, 0.9655], ["O", 0.9266, 0.8129, 0.5795], ["Zn", 0.6405, 0.5769, 0.456], ["Zn", 0.2848, 0.8135, 0.6489], ["O", 0.1978, 0.7209, 0.4361], ["Zn", 0.3899, 0.3681, 0.7267], ["Zn", 0.653, 0.6504, 0.925], ["Zn", 0.1423, 0.1632, 0.7029], ["Zn", 0.9508, 0.5803, 0.7601], ["Zn", 0.2052, 0.7044, 0.8644], ["O", 0.9679, 0.988, 0.809], ["O", 0.3588, 0.8705, 0.9868], ["Zn", 0.1001, 0.4402, 0.9329], ["O", 0.7058, 0.0123, 0.9559], ["O", 0.0697, 0.7153, 0.7599], ["O", 0.0406, 0.765, 0.9531], ["Zn", 0.8704, 0.4357, 0.8769], ["Zn", 0.7606, 0.3109, 0.4875], ["O", 0.874, 0.3788, 0.9908], ["N", 0.9542, 0.1835, 0.7114], ["Zn", 0.186, 0.3465, 0.4617], ["O", 0.1909, 0.1194, 0.88], ["Zn", 0.7158, 0.7599, 0.8397], ["Zn", 0.0363, 0.0683, 0.8542], ["O", 0.7739, 0.7591, 0.8967], ["O", 0.4742, 0.5671, 0.4343], ["O", 0.8699, 0.8775, 0.9869], ["Zn", 0.6532, 0.4314, 0.7027], ["Zn", 0.4011, 0.5885, 0.4884], ["O", 0.0819, 0.4778, 0.4331], ["Zn", 0.7728, 0.6378, 0.6942], ["O", 0.3697, 0.3754, 0.4026], ["O", 0.5933, 0.2522, 0.9647], ["O", 0.6509, 0.8526, 0.6288], ["Zn", 0.2451, 0.4249, 0.5431], ["N", 0.3704, 0.7884, 0.6015], ["Zn", 0.6763, 0.0689, 0.4569], ["Zn", 0.789, 0.0221, 0.8124], ["Zn", 0.6323, 0.2839, 0.7801], ["Zn", 0.662, 0.3773, 0.9332], ["O", 0.3826, 0.4044, 0.9812], ["O", 0.0411, 0.2626, 0.9537], ["O", 0.3224, 0.6365, 0.9056], ["O", 0.0262, 0.7636, 0.4964], ["O", 0.2837, 0.3229, 0.8114], ["Zn", 0.2099, 0.8196, 0.4864], ["O", 0.779, 0.2926, 0.8995], ["O", 0.8216, 0.7027, 0.796], ["O", 0.9544, 0.0231, 0.9052], ["Zn", 0.6347, 0.0584, 0.5361], ["N", 0.556, 0.3121, 0.731], ["Zn", 0.4903, 0.4729, 0.612], ["O", 0.2548, 0.9912, 0.4844], ["Zn", 0.3773, 0.0621, 0.6514], ["O", 0.4214, 0.0832, 0.7588], ["O", 0.241, 0.3623, 0.9072], ["N", 0.3351, 0.9011, 0.4057], ["O", 0.1011, 0.612, 0.5937], ["O", 0.4186, 0.0177, 0.8333], ["Zn", 0.3812, 0.471, 0.9134], ["O", 0.5469, 0.1628, 0.4986], ["O", 0.4993, 0.9363, 0.5327], ["Zn", 0.2419, 0.6781, 0.7679], ["Zn", 0.9187, 0.9961, 0.5699], ["Zn", 0.5942, 0.4524, 0.8484], ["O", 0.2319, 0.8523, 0.9017], ["O", 0.7513, 0.1454, 0.6558], ["Zn", 0.5413, 0.0845, 0.9437], ["Zn", 0.3571, 0.9331, 0.569], ["O", 0.0006, 0.2627, 0.8566], ["O", 0.6671, 0.6179, 0.5857], ["N", 0.8045, 0.4939, 0.7322], ["Zn", 0.7832, 0.7528, 0.6059], ["O", 0.2892, 0.6279, 0.8211], ["Zn", 0.9192, 0.2094, 0.6519], ["Zn", 0.0187, 0.7204, 0.6305], ["O", 0.7746, 0.1982, 0.8003], ["Zn", 0.6699, 0.0264, 0.6211], ["Zn", 0.6848, 0.5213, 0.5352], ["O", 0.1856, 0.5478, 0.9704], ["Zn", 0.0933, 0.6117, 0.4695], ["O", 0.7276, 0.9351, 0.4948]]}, "definitions": "The barrier for holes is the channel's valence edge less the insulator's, and that for electrons is the insulator's conduction edge less the channel's. By our own rule, the glass's valence edge passes over one filled level for every 20 anions, which in oxides usually puts it 0.2 to 0.7 eV under the highest, and with nitrogen can put it further. Its conduction edge passes over up to as many empty levels that are spread over fewer than ten atoms.", "notes_on_the_results": {"why_null": "Most of this design's stacks have no gap, so charge can cross their interfaces and pin the line-up. The mean barriers are left null, as are those of each stack with no gap."}, "run_times": ["r²SCAN and HSE06 on the channel's crystal in our DFT code (8 atoms): 26 s on 16 vCPUs (Intel Xeon).", "melt, quench and vibrations of the glass with PET-MAD, 6 runs (144 atoms): 1,784 to 2,940 s each on 4 vCPUs (AMD EPYC, Intel Xeon).", "r²SCAN relaxation of the glass in our DFT code, 6 runs (144 atoms): 286 to 1,308 s each on 16 vCPUs (AMD EPYC, Intel Xeon).", "levels of the glass in our DFT code, once with HSE06 and twice with dielectric-dependent PBE0, 6 runs (144 atoms): 701 to 1,025 s each on 16 vCPUs (AMD EPYC, Intel Xeon).", "melt and quench of the insulator on the channel with PET-MAD, 10 runs (263 atoms): 603 to 1,566 s each on 16 vCPUs (AMD EPYC, Intel Xeon).", "r²SCAN relaxation of the stack in our DFT code, 10 runs (263 atoms): 178 to 522 s each on 16 vCPUs (AMD EPYC, Intel Xeon)."]}